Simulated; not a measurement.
{"formula": "AgBiSnSe4", "space_group": "Imma", "property": "orbital make-up of the electronic states", "method": {"name": "r²SCAN+rVV10, with Löwdin's projections of the states", "program": "our DFT code", "known_error": "In our tests on 61 crystals, our DFT code and VASP agreed within 0.05 eV on a centre and 1 point on a share nine times in ten, but another choice of orbitals often changes a share by 10 to 60% of itself, and typically moves a centre by 0.1 eV, or by 0.3 for an early metal's d and 0.7 for a metal's p."}, "notes": ["Our DFT code projects the states on free atoms' orbitals, made orthogonal by Löwdin's method, and our own script averages over energy, so counts and shares are approximate.", "A shell's centre is the mean energy of the middle 80% of its filled states, over all its element's atoms, and its marks are the means around their 10% and 90% points. Its count includes its share of the bonds, so a formally empty shell has one too.", "Energies are from the Fermi level, and states are counted down to −12 eV, or −17 for Bi 6s, Bi 6p, Sn 5s, Sn 5p and Se 4p. A shell may have gaps between its marks, so its centre is a mean and needn't be a level. Weight in a distant band can pull a mark far out, and the centre too.", "Densities of states are of both spins, and are converged to about 5%, except beside narrow peaks and in dips. Those at the Fermi level are averaged over about 0.1 eV, so beside a steep edge they take in its tail.", "The rest of the states lies in shells that aren't named, such as most elements' outer s, or in no orbital, as between the atoms. Most metals' empty p shells aren't projected on, so their neighbours' counts and shares take in part of that weight.", "These states are calculated without spin–orbit coupling, which would split Bi 6p, Se 4p and Sn 5p.", "The remaining notes are on the crystal's structure and ground state.", "r²SCAN+rVV10 puts Cu's and Ag's filled d levels too high, so such a compound's gap is typically 0.6 to 1.1 eV too narrow, and can close."], "caution": "Some of these results are doubtful; see the notes after them.", "values": {"filled_shells": {"Ag 4d": {"electrons_per_atom": 9.8, "centre_eV": -3.49, "lower_mark_eV": -4.4, "upper_mark_eV": -1.7}, "Bi 6s": {"electrons_per_atom": 2.0, "centre_eV": -9.98, "lower_mark_eV": -13.7, "upper_mark_eV": -2.5}, "Bi 6p": {"electrons_per_atom": 2.3, "centre_eV": null, "lower_mark_eV": null, "upper_mark_eV": -1.8}, "Sn 5s": {"electrons_per_atom": 1.3, "centre_eV": -7.91, "lower_mark_eV": -13.4, "upper_mark_eV": -5.5}, "Sn 5p": {"electrons_per_atom": 2.0, "centre_eV": null, "lower_mark_eV": null, "upper_mark_eV": -2.1}, "Se 4p": {"electrons_per_atom": 4.6, "centre_eV": -2.51, "lower_mark_eV": -5.3, "upper_mark_eV": -0.6}}, "states_at_the_fermi_level_per_eV_per_atom": 0.041, "mean_states_per_eV_per_atom_in_ranges_from_the_fermi_level": {"−1.5 to 0 eV": 0.76, "−0.3 to 0 eV": 0.4, "0 to 0.3 eV": 0.022, "0 to 1.5 eV": 0.19}, "shares_at_the_fermi_level_percent": {"Se 4p": 79, "Bi 6s": 12, "Ag 4d": 6, "Sn 5s": 1, "the rest": 2}, "states_at_the_fermi_level_per_eV_per_atom_of_its_element": {"Ag 4d": 0.016, "Bi 6s": 0.033, "Bi 6p": 0.001, "Sn 5s": 0.003, "Sn 5p": 0.001, "Se 4p": 0.057}}, "structure": {"cell": {"a": 8.159, "b": 8.252, "c": 11.492}, "sites": [["Ag", "4e", 0, 0.25, 0.6268], ["Bi", "4a", 0, 0, 0], ["Sn", "4c", 0.25, 0.25, 0.25], ["Se", "8h", 0, 0.023, 0.2544], ["Se", "8i", 0.2501, 0.25, 0.0164]], "relaxed_in": "r²SCAN+rVV10", "starting_structure": "a calculated one from the Alexandria database"}, "ground_state": {"method": "r²SCAN+rVV10", "program": "our DFT code", "energy_above_hull_meV_per_atom": 39, "magnetic_order": "none"}, "notes_on_the_results": {"notes": ["Part of Bi 6p lies far down, among the s bands, which pull its lower mark down to −10.9 eV, and can pull its centre too, which comes out at −3.93 eV, so neither is given as a value.", "Part of Sn 5p lies far down, among the s bands, which pull its lower mark down to −13.2 eV, and can pull its centre too, which comes out at −5.54 eV, so neither is given as a value.", "Averaged over about 0.1 eV, the curve that gives the ranges' means has 0.132 at its own Fermi level, so the figures at the Fermi level depend much on how the states are smeared and sampled.", "Within 1.5 eV of the Fermi level the density of states, per eV and atom and averaged over about 0.1 eV, is highest (0.99) at −1.35 eV. It stays above half of that from −2.33 to −0.33 eV, which reaches beyond those 1.5 eV. Within 1.5 eV of the Fermi level it is lowest (0.020) at +0.15 eV."]}, "run_times": {"this_property": ["Our DFT code, r²SCAN+rVV10 single point with density of states (14 atoms, 6×6×6 k-mesh, 12×12×12 k-mesh for the density of states): 79 s on 16 vCPUs (AMD EPYC)."]}}